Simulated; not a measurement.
{"material": "Ru₂Si on 6H-SiC(0001)", "family": "contacts to silicon carbide", "design": {"semiconductor": "6H-SiC", "face": "(0001)", "contact": "Ru2Si"}, "name": "Ru₂Si on 6H-SiC(0001)", "semiconductor": "6H-SiC", "semiconductor_face": "(0001)", "contact": "Ru2Si", "contact_structure": "Co₂Si type", "contact_space_group": "Pnma", "spin": "none, so any magnetic order is left out", "terminating_element": null, "segregated_element": null, "method": "Periodic cells of alternating semiconductor and contact, each with two interfaces and its own orientation of the contact, which takes the strain. The learned potential PET-MAD chose each cell's endings and arrangement. Our DFT code then relaxed all but the semiconductor's middle in r²SCAN (PAW, 480 eV). A barrier joins r²SCAN's Fermi level to the bulk's HSE06 band edges through the electrostatic potential in that middle, with spin–orbit coupling in the valence edge. It is the named face's, and the interface energy is the mean of that face's and the opposite one's. The interface energy is against the bulk semiconductor and the strained contact, whose strain energy is the learned potential's, at the chemical potentials given, and against the pure element for any added atoms. A relaxation has settled once its forces are under 0.12 eV/Å and the next step promises under 0.03 eV, or once they are under 0.35 eV/Å and two steps have gained under 0.03 eV.", "check_against_measurements": {"summary": "This method failed its comparison with measurements on such contacts. Against 8 published barriers of cleanly laid or reacted contacts on bare 6H-SiC, it was 0.39 eV off (root mean square), and 0.18 eV too high on average. Seven more, on oxygen-covered 3C-SiC, were 0.71 eV too low. Over all 15, the difference between two contacts was 0.51 eV off, which is worse than the 0.41 eV of predicting none, and had the right sign in only 12 of 23 pairs that differ by 0.2 eV or more. Most compounds, and interface energies, are unchecked. The calculated gaps are 0.11 to 0.14 eV under the measured ones in Hara's thesis (Kyoto University). So these values are this method's, and aren't known to be a real contact's.", "properties": {}}, "notes": ["on this polar face the barrier is rough, as the potential's slope in the semiconductor's middle is followed in a straight line to the face", "every interface is clean and at 0 K; the search lets the outer 3 to 4 Å of each crystal mix, which for a reactive metal can take up most or all of the contact, as that may be only 11 Å thick", "the search is short and can miss the lowest arrangement, and the barriers have no image lowering or band bending", "the k-mesh is shifted to leave out the zone's centre, so states at a band's very edge aren't sampled; a negative barrier means that the Fermi level lies in the band, and its size is rough", "VASP supplied the band edges' small steps from the k-mesh to the true extrema, and the spin–orbit shift", "the search could add or remove outer atoms, so the element that meets the contact needn't be the one that usually ends this face"], "electron_barrier_eV": 0.99, "hole_barrier_eV": 1.92, "hse06_band_gap_eV": 2.91, "interface_energy_J_per_m2": 1.55, "values_are": "means over the cells", "cells_without_a_result": 0, "barrier_standard_error_eV": 0.19, "barrier_standard_error_is": "from the 0.27 eV by which such a contact's cells usually scatter", "chemical_potentials_against_the_elements_eV": {"Si": -0.36, "C": -0.36, "Ru": -0.42}, "cells": [{"contact_face": "(100)", "contact_strains_percent": [1.6, -4.7], "area_angstrom2": 57.4, "formula": "C56Ru47Si88", "electron_barrier_eV": 1.08, "hole_barrier_eV": 1.83, "interface_energy_J_per_m2": 1.33, "rough_electron_barrier_at_the_opposite_face_eV": 1.09, "k_mesh": [4, 4, 1], "largest_force_eV_per_angstrom": 0.078, "relaxation_settled": true, "thickest_mixed_layer_angstrom": 0.7, "contact_atoms": 71, "contact_atoms_over_3.6_angstrom_from_the_semiconductors": 48, "structure_from_the_learned_potential": {"lattice_angstrom": [[-1.538, 7.993, 0.0], [-6.153, -5.329, 0.0], [1.92, 4.779, 38.796]], "species": ["Ru", "Ru", "Ru", "Ru", "Ru", "Ru", "Si", "Si", "Si", "Si", "Ru", "Ru", "Ru", "Ru", "Ru", "Ru", "Si", "Si", "Si", "Si", "Si", "Si", "Si", "C", "C", "C", "C", "C", "C", "C", "Si", "Si", "Si", "Si", "Si", "Si", "Si", "C", "C", "C", "C", "C", "C", "C", "Si", "Si", "Si", "Si", "Si", "Si", "Si", "C", "C", "C", "C", "C", "C", "C", "Si", "Si", "Si", "Si", "Si", "Si", "Si", "C", "C", "C", "C", "C", "C", "C", "Si", "Si", "Si", "Si", "Si", "Si", "Si", "C", "C", "C", "C", "C", "C", "C", "Si", "Si", "Si", "Si", "Si", "Si", "Si", "C", "C", "C", "C", "C", "C", "C", "Si", "Si", "Si", "Si", "Si", "Si", "Si", "C", "C", "C", "C", "C", "C", "C", "Si", "Si", "Si", "Si", "Si", "Si", "Si", "C", "C", "C", "C", "C", "C", "C", "Si", "Si", "Si", "Si", "Si", "Si", "Si", "Ru", "Ru", "Si", "Si", "Si", "Ru", "Si", "Si", "Ru", "Ru", "Ru", "Ru", "Ru", "Ru", "Si", "Si", "Si", "Si", "Ru", "Ru", "Ru", "Ru", "Ru", "Ru", "Ru", "Ru", "Si", "Si", "Si", "Si", "Ru", "Ru", "Ru", "Ru", "Ru", "Ru", "Ru", "Ru", "Si", "Si", "Si", "Si", "Ru", "Ru", "Ru", "Ru", "Ru", "Ru", "Ru", "Ru", "Si", "Si", "Si", "Si", "Ru", "Ru"], "cartesian_positions_angstrom": [[-6.86, 1.028, -13.857], [-6.109, -2.959, -13.832], [-4.762, 3.491, -13.725], [-4.01, -0.509, -13.715], [-1.919, 4.065, -13.356], [-1.125, 0.075, -13.351], [-3.039, 1.765, -12.61], [-3.781, 5.762, -12.533], [-6.701, 3.09, -12.315], [-6.004, -0.874, -12.244], [-4.423, -2.595, -11.413], [-5.074, 1.234, -11.361], [-1.696, 6.105, -11.299], [-1.09, 2.28, -11.298], [-2.67, -0.203, -11.226], [-3.493, 3.709, -11.222], [-4.519, -0.728, -9.909], [-1.632, 4.23, -9.889], [-3.103, 1.76, -9.862], [-6.41, 1.995, -9.657], [-5.847, -3.777, -9.643], [-1.218, -0.71, -9.625], [-4.925, 4.294, -9.631], [-4.621, -0.87, -7.96], [-1.543, 4.404, -7.957], [-3.087, 1.773, -7.944], [-6.18, 1.761, -7.812], [-1.507, -0.869, -7.806], [-4.641, 4.451, -7.815], [-6.122, -3.544, -7.798], [-6.167, -0.023, -7.286], [-3.088, 0.009, -7.272], [-1.542, 2.652, -7.274], [-3.059, 5.315, -7.267], [-4.618, 2.643, -7.232], [-4.618, -2.623, -7.21], [-6.134, -5.314, -7.144], [-4.611, -2.644, -5.329], [-6.159, -0.014, -5.372], [-3.084, 0.003, -5.367], [-4.613, 2.659, -5.344], [0.004, 0.006, -5.291], [-1.546, 2.662, -5.367], [-3.068, 5.326, -5.364], [-6.155, -3.54, -4.709], [-1.539, 4.434, -4.724], [-4.618, -0.877, -4.714], [-6.15, 1.764, -4.713], [-1.543, -0.889, -4.717], [-3.075, 1.776, -4.719], [-4.609, 4.443, -4.721], [-6.153, -3.553, -2.831], [-1.538, 4.441, -2.831], [-4.615, -0.888, -2.831], [-6.153, 1.776, -2.831], [-1.538, -0.888, -2.831], [-3.077, 1.776, -2.831], [-4.615, 4.441, -2.831], [-1.538, 0.888, -2.204], [-3.077, 3.553, -2.204], [-6.153, -1.776, -2.204], [-1.538, 6.217, -2.204], [-3.077, -1.776, -2.204], [-4.615, 0.888, -2.204], [-6.153, 3.553, -2.204], [-1.538, 0.888, -0.317], [-3.077, 3.553, -0.317], [-6.153, -1.776, -0.317], [-1.538, 6.217, -0.317], [-3.077, -1.776, -0.317], [-4.615, 0.888, -0.317], [-6.153, 3.553, -0.317], [-4.615, -2.664, 0.314], [-6.153, 0.0, 0.314], [-3.077, 0.0, 0.314], [-4.615, 2.664, 0.314], [0.0, 0.0, 0.314], [-1.538, 2.664, 0.314], [-3.077, 5.329, 0.314], [-4.615, -2.664, 2.206], [-6.153, 0.0, 2.206], [-3.077, 0.0, 2.206], [-4.615, 2.664, 2.206], [0.0, 0.0, 2.206], [-1.538, 2.664, 2.206], [-3.077, 5.329, 2.206], [-1.538, 0.888, 2.831], [-3.077, 3.553, 2.831], [-6.153, -1.776, 2.831], [-1.538, 6.217, 2.831], [-3.077, -1.776, 2.831], [-4.615, 0.888, 2.831], [-6.153, 3.553, 2.831], [-1.54, 0.89, 4.724], [-3.08, 3.551, 4.719], [-6.153, -1.777, 4.719], [-1.538, 6.216, 4.719], [-3.07, -1.78, 4.721], [-4.614, 0.892, 4.725], [-6.159, 3.558, 4.722], [-6.161, -3.549, 5.357], [-1.542, 4.436, 5.339], [-4.608, -0.891, 5.334], [-6.157, 1.784, 5.344], [-1.533, -0.887, 5.348], [-3.075, 1.781, 5.357], [-4.617, 4.436, 5.352], [-1.542, 4.437, 7.22], [-6.166, 1.788, 7.231], [-4.602, -0.894, 7.219], [-4.616, 4.428, 7.247], [-1.528, -0.886, 7.244], [-6.168, -3.539, 7.254], [-3.072, 1.785, 7.262], [-6.156, 0.0, 7.805], [-3.066, 0.002, 7.84], [-4.622, -2.676, 7.861], [-3.07, 5.323, 7.857], [-4.631, 2.645, 7.886], [-6.152, -5.304, 7.9], [-1.536, 2.69, 7.922], [-6.14, -0.009, 9.652], [-3.06, 0.01, 9.725], [-3.07, 5.322, 9.748], [-4.615, -2.687, 9.756], [-4.655, 2.612, 9.804], [-0.005, 0.049, 9.81], [-1.543, 2.739, 9.866], [-4.618, -0.898, 10.238], [-4.615, 4.409, 10.346], [-3.076, 1.785, 10.371], [-1.509, -0.904, 10.343], [-6.228, 1.688, 10.462], [-1.486, 4.571, 10.5], [-6.158, -3.483, 10.588], [-3.075, -0.05, 11.976], [-7.026, 0.678, 12.627], [-5.179, -0.794, 12.669], [-4.543, 4.039, 12.633], [-6.751, 2.911, 12.961], [-6.09, -2.953, 13.04], [-3.161, 6.252, 12.808], [-2.307, 1.881, 13.118], [-4.646, 1.902, 13.83], [-3.556, -2.153, 14.117], [-2.484, 4.095, 13.883], [-1.272, 0.058, 14.266], [-5.79, -0.603, 14.887], [-6.501, 3.57, 15.219], [-3.541, -0.106, 15.409], [-4.202, 3.86, 15.416], [-6.612, -2.758, 15.47], [-7.262, 1.194, 15.314], [-2.722, 2.037, 15.898], [-3.343, 6.089, 16.177], [-4.499, -2.271, 16.782], [-5.28, 1.551, 16.701], [-1.528, 4.353, 16.841], [-0.774, 0.435, 16.926], [-3.288, -0.085, 17.76], [-4.096, 3.888, 17.724], [-5.638, -0.51, 18.001], [-6.4, 3.455, 17.972], [-2.496, 2.132, 18.309], [-3.318, 6.119, 18.53], [-6.355, -2.752, 18.727], [-7.158, 1.242, 18.687], [-3.867, -2.266, 19.463], [-4.599, 1.719, 19.428], [-2.128, 4.236, 19.57], [-1.369, 0.32, 19.617], [-5.768, -0.561, 20.412], [-6.525, 3.424, 20.397], [-3.452, -0.118, 20.732], [-4.213, 3.868, 20.721], [-6.445, -2.776, 21.137], [-7.22, 1.228, 21.117], [-2.645, 2.108, 21.288], [-3.412, 6.097, 21.252], [-4.306, -2.357, 22.116], [-5.071, 1.64, 22.095], [-1.569, 4.38, 22.282], [-0.793, 0.389, 22.285], [-3.245, -0.081, 23.184], [-4.019, 3.912, 23.174], [-5.587, -0.534, 23.09], [-6.358, 3.466, 23.089], [-2.304, 2.169, 23.65], [-3.066, 6.162, 23.619], [-6.213, -2.721, 23.978], [-6.976, 1.268, 23.935]]}, "structure_relaxed_in_r2scan": {"lattice_angstrom": [[-1.538, 7.993, 0.0], [-6.153, -5.329, 0.0], [1.837, 4.763, 38.868]], "species": ["Ru", "Ru", "Ru", "Ru", "Ru", "Ru", "Si", "Si", "Si", "Si", "Ru", "Ru", "Ru", "Ru", "Ru", "Ru", "Si", "Si", "Si", "Si", "Si", "Si", "Si", "C", "C", "C", "C", "C", "C", "C", "Si", "Si", "Si", "Si", "Si", "Si", "Si", "C", "C", "C", "C", "C", "C", "C", "Si", "Si", "Si", "Si", "Si", "Si", "Si", "C", "C", "C", "C", "C", "C", "C", "Si", "Si", "Si", "Si", "Si", "Si", "Si", "C", "C", "C", "C", "C", "C", "C", "Si", "Si", "Si", "Si", "Si", "Si", "Si", "C", "C", "C", "C", "C", "C", "C", "Si", "Si", "Si", "Si", "Si", "Si", "Si", "C", "C", "C", "C", "C", "C", "C", "Si", "Si", "Si", "Si", "Si", "Si", "Si", "C", "C", "C", "C", "C", "C", "C", "Si", "Si", "Si", "Si", "Si", "Si", "Si", "C", "C", "C", "C", "C", "C", "C", "Si", "Si", "Si", "Si", "Si", "Si", "Si", "Ru", "Ru", "Si", "Si", "Si", "Ru", "Si", "Si", "Ru", "Ru", "Ru", "Ru", "Ru", "Ru", "Si", "Si", "Si", "Si", "Ru", "Ru", "Ru", "Ru", "Ru", "Ru", "Ru", "Ru", "Si", "Si", "Si", "Si", "Ru", "Ru", "Ru", "Ru", "Ru", "Ru", "Ru", "Ru", "Si", "Si", "Si", "Si", "Ru", "Ru", "Ru", "Ru", "Ru", "Ru", "Ru", "Ru", "Si", "Si", "Si", "Si", "Ru", "Ru"], "cartesian_positions_angstrom": [[-6.829, 1.023, -13.896], [-6.042, -2.932, -13.858], [-4.74, 3.5, -13.774], [-4.045, -0.525, -13.741], [-1.951, 4.064, -13.358], [-1.159, 0.076, -13.365], [-3.047, 1.766, -12.63], [-3.794, 5.766, -12.574], [-6.713, 3.094, -12.441], [-6.033, -0.883, -12.28], [-4.435, -2.576, -11.397], [-5.083, 1.202, -11.368], [-1.699, 6.092, -11.283], [-1.107, 2.301, -11.282], [-2.676, -0.206, -11.231], [-3.495, 3.715, -11.229], [-4.491, -0.74, -9.891], [-1.646, 4.236, -9.875], [-3.112, 1.768, -9.868], [-6.39, 1.982, -9.65], [-5.874, -3.761, -9.638], [-1.204, -0.663, -9.628], [-4.956, 4.224, -9.636], [-4.616, -0.869, -7.955], [-1.542, 4.404, -7.952], [-3.087, 1.776, -7.94], [-6.176, 1.765, -7.799], [-1.497, -0.864, -7.813], [-4.65, 4.448, -7.823], [-6.12, -3.547, -7.788], [-6.164, -0.02, -7.283], [-3.081, 0.011, -7.277], [-1.54, 2.653, -7.274], [-3.063, 5.317, -7.282], [-4.617, 2.647, -7.226], [-4.618, -2.625, -7.208], [-6.13, -5.316, -7.135], [-4.61, -2.645, -5.326], [-6.158, -0.016, -5.367], [-3.082, 0.002, -5.367], [-4.611, 2.658, -5.339], [0.005, 0.005, -5.284], [-1.546, 2.659, -5.364], [-3.07, 5.325, -5.369], [-6.154, -3.539, -4.71], [-1.54, 4.434, -4.728], [-4.617, -0.88, -4.716], [-6.149, 1.762, -4.713], [-1.545, -0.892, -4.72], [-3.074, 1.773, -4.72], [-4.61, 4.444, -4.722], [-6.153, -3.553, -2.831], [-1.538, 4.441, -2.831], [-4.615, -0.888, -2.831], [-6.153, 1.776, -2.831], [-1.538, -0.888, -2.831], [-3.077, 1.776, -2.831], [-4.615, 4.441, -2.831], [-1.538, 0.888, -2.204], [-3.077, 3.553, -2.204], [-6.153, -1.776, -2.204], [-1.538, 6.217, -2.204], [-3.077, -1.776, -2.204], [-4.615, 0.888, -2.204], [-6.153, 3.553, -2.204], [-1.538, 0.888, -0.317], [-3.077, 3.553, -0.317], [-6.153, -1.776, -0.317], [-1.538, 6.217, -0.317], [-3.077, -1.776, -0.317], [-4.615, 0.888, -0.317], [-6.153, 3.553, -0.317], [-4.615, -2.664, 0.314], [-6.153, 0.0, 0.314], [-3.077, 0.0, 0.314], [-4.615, 2.664, 0.314], [0.0, 0.0, 0.314], [-1.538, 2.664, 0.314], [-3.077, 5.329, 0.314], [-4.615, -2.664, 2.206], [-6.153, 0.0, 2.206], [-3.077, 0.0, 2.206], [-4.615, 2.664, 2.206], [0.0, 0.0, 2.206], [-1.538, 2.664, 2.206], [-3.077, 5.329, 2.206], [-1.538, 0.888, 2.831], [-3.077, 3.553, 2.831], [-6.153, -1.776, 2.831], [-1.538, 6.217, 2.831], [-3.077, -1.776, 2.831], [-4.615, 0.888, 2.831], [-6.153, 3.553, 2.831], [-1.54, 0.889, 4.723], [-3.08, 3.55, 4.717], [-6.153, -1.777, 4.716], [-1.538, 6.216, 4.717], [-3.072, -1.781, 4.717], [-4.614, 0.89, 4.724], [-6.16, 3.557, 4.721], [-6.161, -3.548, 5.356], [-1.542, 4.435, 5.338], [-4.609, -0.893, 5.334], [-6.158, 1.783, 5.344], [-1.534, -0.889, 5.345], [-3.075, 1.78, 5.355], [-4.617, 4.435, 5.349], [-1.544, 4.435, 7.216], [-6.168, 1.785, 7.229], [-4.604, -0.896, 7.216], [-4.617, 4.424, 7.242], [-1.533, -0.889, 7.237], [-6.166, -3.541, 7.252], [-3.072, 1.781, 7.259], [-6.158, -0.002, 7.808], [-3.068, -0.003, 7.838], [-4.618, -2.678, 7.866], [-3.072, 5.318, 7.855], [-4.632, 2.642, 7.885], [-6.158, -5.307, 7.896], [-1.536, 2.69, 7.922], [-6.138, -0.012, 9.656], [-3.053, 0.002, 9.731], [-3.07, 5.31, 9.738], [-4.614, -2.683, 9.764], [-4.658, 2.615, 9.805], [-0.011, 0.043, 9.798], [-1.543, 2.736, 9.868], [-4.626, -0.898, 10.237], [-4.613, 4.412, 10.355], [-3.076, 1.79, 10.354], [-1.504, -0.924, 10.334], [-6.242, 1.693, 10.46], [-1.489, 4.576, 10.511], [-6.16, -3.488, 10.592], [-3.078, -0.048, 11.947], [-7.031, 0.66, 12.638], [-5.177, -0.772, 12.688], [-4.57, 4.039, 12.656], [-6.798, 2.899, 12.917], [-6.098, -2.955, 13.041], [-3.168, 6.266, 12.82], [-2.338, 1.886, 13.103], [-4.658, 1.879, 13.804], [-3.615, -2.142, 14.08], [-2.5, 4.088, 13.852], [-1.313, 0.077, 14.238], [-5.81, -0.582, 14.92], [-6.518, 3.546, 15.16], [-3.573, -0.112, 15.461], [-4.234, 3.858, 15.431], [-6.59, -2.751, 15.525], [-7.281, 1.214, 15.478], [-2.716, 2.046, 15.863], [-3.392, 6.088, 16.112], [-4.489, -2.286, 16.8], [-5.251, 1.574, 16.732], [-1.541, 4.369, 16.862], [-0.773, 0.437, 16.922], [-3.258, -0.093, 17.778], [-4.082, 3.892, 17.745], [-5.631, -0.509, 18.003], [-6.395, 3.474, 17.989], [-2.473, 2.144, 18.296], [-3.277, 6.114, 18.481], [-6.338, -2.746, 18.745], [-7.12, 1.256, 18.712], [-3.834, -2.265, 19.492], [-4.571, 1.715, 19.457], [-2.074, 4.278, 19.573], [-1.303, 0.319, 19.602], [-5.713, -0.56, 20.423], [-6.466, 3.438, 20.421], [-3.389, -0.099, 20.68], [-4.149, 3.886, 20.658], [-6.418, -2.778, 21.147], [-7.196, 1.236, 21.121], [-2.606, 2.121, 21.297], [-3.383, 6.115, 21.285], [-4.298, -2.362, 22.17], [-5.066, 1.629, 22.16], [-1.535, 4.397, 22.264], [-0.766, 0.394, 22.28], [-3.235, -0.083, 23.115], [-4.011, 3.911, 23.089], [-5.578, -0.544, 23.155], [-6.353, 3.47, 23.167], [-2.353, 2.162, 23.649], [-3.116, 6.149, 23.647], [-6.267, -2.726, 24.004], [-7.027, 1.263, 23.971]]}}, {"contact_face": "(001)", "contact_strains_percent": [2.4, 1.3], "area_angstrom2": 65.6, "formula": "C72Ru44Si105", "electron_barrier_eV": 0.89, "hole_barrier_eV": 2.02, "interface_energy_J_per_m2": 1.77, "rough_electron_barrier_at_the_opposite_face_eV": 1.32, "k_mesh": [6, 2, 1], "largest_force_eV_per_angstrom": 0.109, "relaxation_settled": true, "thickest_mixed_layer_angstrom": 0.6, "contact_atoms": 68, "contact_atoms_over_3.6_angstrom_from_the_semiconductors": 43, "structure_from_the_learned_potential": {"lattice_angstrom": [[0.0, 5.329, 0.0], [-12.307, 0.0, 0.0], [0.006, 1.199, 38.705]], "species": ["Ru", "Ru", "Ru", "Si", "Si", "Si", "Ru", "Ru", "Ru", "Si", "Si", "Si", "Ru", "Ru", "Ru", "Ru", "Ru", "Ru", "Si", "Si", "Si", "Si", "Si", "Si", "Si", "Si", "C", "C", "C", "C", "C", "C", "C", "C", "Si", "Si", "Si", "Si", "Si", "Si", "Si", "Si", "C", "C", "C", "C", "C", "C", "C", "C", "Si", "Si", "Si", "Si", "Si", "Si", "Si", "Si", "C", "C", "C", "C", "C", "C", "C", "C", "Si", "Si", "Si", "Si", "Si", "Si", "Si", "Si", "C", "C", "C", "C", "C", "C", "C", "C", "Si", "Si", "Si", "Si", "Si", "Si", "Si", "Si", "C", "C", "C", "C", "C", "C", "C", "C", "Si", "Si", "Si", "Si", "Si", "Si", "Si", "Si", "C", "C", "C", "C", "C", "C", "C", "C", "Si", "Si", "Si", "Si", "Si", "Si", "Si", "Si", "C", "C", "C", "C", "C", "C", "C", "C", "Si", "Si", "Si", "Si", "Si", "Si", "Si", "Si", "C", "C", "C", "C", "C", "C", "C", "C", "Si", "Si", "Si", "Si", "Si", "Si", "Si", "Si", "C", "C", "C", "C", "C", "C", "C", "C", "Si", "Si", "Si", "Si", "Si", "Si", "Si", "Si", "Ru", "Ru", "Si", "Si", "Si", "Si", "Ru", "Ru", "Si", "Ru", "Si", "Si", "Ru", "Ru", "Ru", "Ru", "Ru", "Ru", "Si", "Si", "Si", "Ru", "Ru", "Ru", "Ru", "Ru", "Ru", "Si", "Si", "Si", "Ru", "Ru", "Ru", "Ru", "Ru", "Ru", "Si", "Si", "Si", "Ru", "Ru", "Ru", "Ru", "Ru", "Ru", "Si", "Si", "Si", "Ru", "Ru", "Ru"], "cartesian_positions_angstrom": [[-8.192, 2.461, -16.448], [-4.114, 2.463, -16.447], [0.004, 2.539, -16.366], [-2.109, 3.702, -15.667], [-10.193, 3.704, -15.672], [-6.156, 3.572, -15.655], [-6.156, 0.544, -15.69], [-10.261, 0.669, -15.518], [-2.045, 0.669, -15.516], [-8.311, 1.403, -14.365], [-12.311, 1.485, -14.316], [-3.996, 1.402, -14.368], [-4.223, 4.301, -14.136], [-8.089, 4.304, -14.138], [-12.308, 4.592, -14.02], [-6.152, 2.189, -13.654], [-1.943, 2.54, -13.557], [-10.372, 2.538, -13.564], [-4.933, 0.622, -12.309], [-7.372, 0.617, -12.307], [-1.526, 0.581, -12.304], [-10.786, 0.581, -12.309], [-12.308, 3.178, -12.218], [-6.152, 3.878, -12.22], [-2.938, 4.013, -12.162], [-9.376, 4.008, -12.167], [-7.702, 0.886, -10.449], [-4.605, 0.887, -10.449], [-1.491, 0.862, -10.378], [-10.816, 0.861, -10.381], [-12.307, 3.504, -10.36], [-3.086, 3.591, -10.346], [-9.221, 3.591, -10.349], [-6.153, 3.587, -10.352], [-9.252, 1.776, -9.842], [-3.056, 1.776, -9.839], [-6.154, 1.794, -9.807], [-1.523, 4.435, -9.725], [-10.785, 4.434, -9.727], [-0.001, 1.743, -9.721], [-4.616, 4.463, -9.724], [-7.692, 4.462, -9.726], [-9.232, 1.773, -7.918], [-3.078, 1.773, -7.917], [-6.154, 1.777, -7.907], [-1.532, 4.433, -7.849], [-7.692, 4.452, -7.857], [-4.617, 4.452, -7.856], [-10.777, 4.433, -7.851], [-12.308, 1.764, -7.843], [-4.613, 2.662, -7.255], [-7.696, 2.662, -7.256], [-3.074, 0.006, -7.238], [-9.235, 0.007, -7.239], [-10.764, 2.655, -7.235], [-1.545, 2.654, -7.234], [-6.155, 0.01, -7.231], [-12.308, 5.321, -7.21], [-9.232, 0.004, -5.347], [-10.765, 2.661, -5.343], [-6.155, 5.333, -5.343], [-7.694, 2.662, -5.357], [-3.077, 5.333, -5.346], [-4.616, 2.663, -5.356], [-0.001, -0.004, -5.328], [-1.544, 2.661, -5.343], [-10.766, 4.439, -4.715], [-0.0, 1.775, -4.716], [-7.693, 4.441, -4.722], [-9.229, 1.776, -4.717], [-4.615, 4.441, -4.722], [-6.154, 1.779, -4.72], [-1.542, 4.439, -4.715], [-3.08, 1.776, -4.717], [-10.768, 4.441, -2.831], [0.0, 1.776, -2.831], [-7.692, 4.441, -2.831], [-9.23, 1.776, -2.831], [-4.615, 4.441, -2.831], [-6.153, 1.776, -2.831], [-1.538, 4.441, -2.831], [-3.077, 1.776, -2.831], [0.0, 3.553, -2.204], [-1.538, 0.888, -2.204], [-9.23, 3.553, -2.204], [-10.768, 0.888, -2.204], [-6.153, 3.553, -2.204], [-7.692, 0.888, -2.204], [-3.077, 3.553, -2.204], [-4.615, 0.888, -2.204], [0.0, 3.553, -0.317], [-1.538, 0.888, -0.317], [-9.23, 3.553, -0.317], [-10.768, 0.888, -0.317], [-6.153, 3.553, -0.317], [-7.692, 0.888, -0.317], [-3.077, 3.553, -0.317], [-4.615, 0.888, -0.317], [-9.23, 0.0, 0.314], [-10.768, 2.664, 0.314], [-6.153, 5.329, 0.314], [-7.692, 2.664, 0.314], [-3.077, 5.329, 0.314], [-4.615, 2.664, 0.314], [0.0, 0.0, 0.314], [-1.538, 2.664, 0.314], [-9.23, 0.0, 2.206], [-10.768, 2.664, 2.206], [-6.153, 5.329, 2.206], [-7.692, 2.664, 2.206], [-3.077, 5.329, 2.206], [-4.615, 2.664, 2.206], [0.0, 0.0, 2.206], [-1.538, 2.664, 2.206], [0.0, 3.553, 2.831], [-1.538, 0.888, 2.831], [-9.23, 3.553, 2.831], [-10.768, 0.888, 2.831], [-6.153, 3.553, 2.831], [-7.692, 0.888, 2.831], [-3.077, 3.553, 2.831], [-4.615, 0.888, 2.831], [-0.0, 3.549, 4.716], [-1.541, 0.89, 4.722], [-9.227, 3.556, 4.722], [-10.766, 0.89, 4.722], [-6.153, 3.553, 4.727], [-7.688, 0.888, 4.73], [-3.08, 3.556, 4.722], [-4.619, 0.888, 4.73], [-10.772, 4.44, 5.335], [-0.0, 1.773, 5.347], [-7.688, 4.439, 5.352], [-9.227, 1.782, 5.343], [-4.619, 4.439, 5.353], [-6.153, 1.781, 5.355], [-1.535, 4.44, 5.335], [-3.08, 1.782, 5.344], [-1.532, 4.436, 7.217], [-10.775, 4.436, 7.217], [-9.223, 1.787, 7.237], [-3.084, 1.787, 7.238], [-12.307, 1.764, 7.241], [-7.688, 4.44, 7.259], [-4.619, 4.44, 7.26], [-6.153, 1.786, 7.269], [-3.056, 5.331, 7.833], [-9.251, 5.331, 7.833], [-1.535, 2.67, 7.851], [-10.772, 2.67, 7.851], [-4.614, 2.665, 7.893], [-7.694, 2.665, 7.892], [-6.154, 0.016, 7.884], [-12.307, 5.308, 7.874], [-3.045, 5.334, 9.7], [-9.264, 5.334, 9.7], [-1.538, 2.67, 9.75], [-10.772, 2.67, 9.75], [-6.155, 0.044, 9.811], [-12.308, 5.278, 9.773], [-7.682, 2.687, 9.824], [-4.631, 2.687, 9.828], [-7.72, 4.497, 10.331], [-4.589, 4.498, 10.333], [-12.308, 1.791, 10.322], [-3.034, 1.749, 10.348], [-9.276, 1.749, 10.347], [-10.724, 4.424, 10.494], [-1.583, 4.424, 10.496], [-6.156, 1.791, 10.526], [-8.08, 2.61, 12.156], [-4.218, 2.61, 12.162], [-12.302, 0.354, 12.264], [-4.147, 5.016, 12.579], [-8.144, 5.014, 12.58], [-12.301, 2.892, 12.749], [-10.439, 4.435, 12.949], [-1.856, 4.433, 12.95], [-6.148, 1.849, 13.472], [-6.146, 4.292, 13.699], [-10.064, 2.142, 13.696], [-2.231, 2.144, 13.698], [-12.3, 1.029, 14.403], [-8.19, 0.89, 14.47], [-4.105, 0.89, 14.473], [-8.43, 3.567, 14.879], [-3.865, 3.568, 14.882], [-12.302, 3.641, 15.071], [-10.305, 4.779, 15.768], [-1.987, 4.778, 15.77], [-6.146, 4.9, 15.925], [-10.276, 1.839, 16.073], [-2.019, 1.838, 16.074], [-6.148, 2.072, 15.91], [-12.299, 0.17, 17.123], [-4.062, 0.103, 17.009], [-8.228, 0.105, 17.007], [-12.3, 2.572, 17.27], [-4.098, 2.6, 17.173], [-8.195, 2.599, 17.172], [-10.238, 3.762, 18.04], [-2.054, 3.76, 18.041], [-6.147, 3.782, 18.04], [-10.228, 1.098, 18.67], [-2.064, 1.097, 18.671], [-6.145, 1.116, 18.565], [-12.301, 5.288, 19.52], [-4.114, 5.302, 19.483], [-8.178, 5.301, 19.48], [-12.298, 2.85, 19.691], [-4.084, 2.854, 19.647], [-8.204, 2.855, 19.645], [-10.255, 4.559, 20.661], [-2.037, 4.558, 20.664], [-6.147, 4.614, 20.653], [-10.249, 2.167, 20.836], [-2.043, 2.165, 20.837], [-6.145, 2.173, 20.712], [-12.3, 1.006, 21.718], [-4.064, 0.986, 21.691], [-8.232, 0.986, 21.687]]}, "structure_relaxed_in_r2scan": {"lattice_angstrom": [[0.0, 5.329, 0.0], [-12.307, 0.0, 0.0], [0.005, 1.252, 38.76]], "species": ["Ru", "Ru", "Ru", "Si", "Si", "Si", "Ru", "Ru", "Ru", "Si", "Si", "Si", "Ru", "Ru", "Ru", "Ru", "Ru", "Ru", "Si", "Si", "Si", "Si", "Si", "Si", "Si", "Si", "C", "C", "C", "C", "C", "C", "C", "C", "Si", "Si", "Si", "Si", "Si", "Si", "Si", "Si", "C", "C", "C", "C", "C", "C", "C", "C", "Si", "Si", "Si", "Si", "Si", "Si", "Si", "Si", "C", "C", "C", "C", "C", "C", "C", "C", "Si", "Si", "Si", "Si", "Si", "Si", "Si", "Si", "C", "C", "C", "C", "C", "C", "C", "C", "Si", "Si", "Si", "Si", "Si", "Si", "Si", "Si", "C", "C", "C", "C", "C", "C", "C", "C", "Si", "Si", "Si", "Si", "Si", "Si", "Si", "Si", "C", "C", "C", "C", "C", "C", "C", "C", "Si", "Si", "Si", "Si", "Si", "Si", "Si", "Si", "C", "C", "C", "C", "C", "C", "C", "C", "Si", "Si", "Si", "Si", "Si", "Si", "Si", "Si", "C", "C", "C", "C", "C", "C", "C", "C", "Si", "Si", "Si", "Si", "Si", "Si", "Si", "Si", "C", "C", "C", "C", "C", "C", "C", "C", "Si", "Si", "Si", "Si", "Si", "Si", "Si", "Si", "Ru", "Ru", "Si", "Si", "Si", "Si", "Ru", "Ru", "Si", "Ru", "Si", "Si", "Ru", "Ru", "Ru", "Ru", "Ru", "Ru", "Si", "Si", "Si", "Ru", "Ru", "Ru", "Ru", "Ru", "Ru", "Si", "Si", "Si", "Ru", "Ru", "Ru", "Ru", "Ru", "Ru", "Si", "Si", "Si", "Ru", "Ru", "Ru", "Ru", "Ru", "Ru", "Si", "Si", "Si", "Ru", "Ru", "Ru"], "cartesian_positions_angstrom": [[-8.154, 2.416, -16.433], [-4.153, 2.416, -16.432], [0.001, 2.53, -16.281], [-2.138, 3.708, -15.696], [-10.168, 3.708, -15.697], [-6.154, 3.614, -15.746], [-6.154, 0.531, -15.594], [-10.261, 0.649, -15.531], [-2.045, 0.649, -15.533], [-8.367, 1.363, -14.341], [-12.308, 1.394, -14.27], [-3.94, 1.361, -14.341], [-4.232, 4.288, -14.124], [-8.075, 4.288, -14.125], [-12.307, 4.532, -14.055], [-6.153, 2.187, -13.753], [-1.898, 2.528, -13.611], [-10.41, 2.529, -13.612], [-4.952, 0.622, -12.314], [-7.354, 0.622, -12.314], [-1.567, 0.607, -12.263], [-10.741, 0.606, -12.264], [-12.308, 3.209, -12.216], [-6.153, 3.856, -12.246], [-2.871, 4.001, -12.18], [-9.436, 4.002, -12.18], [-7.697, 0.891, -10.451], [-4.61, 0.891, -10.451], [-1.491, 0.872, -10.355], [-10.816, 0.872, -10.356], [-12.307, 3.514, -10.358], [-3.084, 3.592, -10.354], [-9.223, 3.592, -10.354], [-6.153, 3.586, -10.371], [-9.247, 1.784, -9.834], [-3.06, 1.784, -9.834], [-6.153, 1.796, -9.808], [-1.528, 4.439, -9.721], [-10.78, 4.439, -9.721], [-0.0, 1.759, -9.705], [-4.613, 4.462, -9.738], [-7.694, 4.462, -9.738], [-9.23, 1.775, -7.909], [-3.078, 1.776, -7.908], [-6.154, 1.78, -7.904], [-1.531, 4.435, -7.842], [-7.69, 4.455, -7.861], [-4.617, 4.454, -7.861], [-10.776, 4.435, -7.843], [-12.306, 1.772, -7.829], [-4.612, 2.666, -7.261], [-7.695, 2.666, -7.261], [-3.074, 0.008, -7.243], [-9.233, 0.008, -7.243], [-10.762, 2.658, -7.232], [-1.544, 2.658, -7.232], [-6.153, 0.012, -7.239], [-12.307, 5.326, -7.212], [-9.23, 0.004, -5.346], [-10.763, 2.662, -5.338], [-6.154, 5.335, -5.345], [-7.691, 2.665, -5.357], [-3.076, 5.333, -5.346], [-4.616, 2.665, -5.357], [-0.0, -0.003, -5.327], [-1.544, 2.662, -5.338], [-10.766, 4.44, -4.718], [0.0, 1.776, -4.718], [-7.692, 4.443, -4.726], [-9.227, 1.777, -4.72], [-4.615, 4.443, -4.726], [-6.154, 1.78, -4.724], [-1.541, 4.44, -4.718], [-3.08, 1.777, -4.72], [-10.768, 4.441, -2.831], [0.0, 1.776, -2.831], [-7.692, 4.441, -2.831], [-9.23, 1.776, -2.831], [-4.615, 4.441, -2.831], [-6.153, 1.776, -2.831], [-1.538, 4.441, -2.831], [-3.077, 1.776, -2.831], [0.0, 3.553, -2.204], [-1.538, 0.888, -2.204], [-9.23, 3.553, -2.204], [-10.768, 0.888, -2.204], [-6.153, 3.553, -2.204], [-7.692, 0.888, -2.204], [-3.077, 3.553, -2.204], [-4.615, 0.888, -2.204], [0.0, 3.553, -0.317], [-1.538, 0.888, -0.317], [-9.23, 3.553, -0.317], [-10.768, 0.888, -0.317], [-6.153, 3.553, -0.317], [-7.692, 0.888, -0.317], [-3.077, 3.553, -0.317], [-4.615, 0.888, -0.317], [-9.23, 0.0, 0.314], [-10.768, 2.664, 0.314], [-6.153, 5.329, 0.314], [-7.692, 2.664, 0.314], [-3.077, 5.329, 0.314], [-4.615, 2.664, 0.314], [0.0, 0.0, 0.314], [-1.538, 2.664, 0.314], [-9.23, 0.0, 2.206], [-10.768, 2.664, 2.206], [-6.153, 5.329, 2.206], [-7.692, 2.664, 2.206], [-3.077, 5.329, 2.206], [-4.615, 2.664, 2.206], [0.0, 0.0, 2.206], [-1.538, 2.664, 2.206], [0.0, 3.553, 2.831], [-1.538, 0.888, 2.831], [-9.23, 3.553, 2.831], [-10.768, 0.888, 2.831], [-6.153, 3.553, 2.831], [-7.692, 0.888, 2.831], [-3.077, 3.553, 2.831], [-4.615, 0.888, 2.831], [0.0, 3.553, 4.714], [-1.539, 0.894, 4.721], [-9.228, 3.56, 4.717], [-10.767, 0.893, 4.72], [-6.153, 3.56, 4.721], [-7.69, 0.895, 4.725], [-3.078, 3.56, 4.718], [-4.616, 0.895, 4.725], [-10.771, 4.444, 5.338], [0.0, 1.778, 5.35], [-7.69, 4.446, 5.347], [-9.228, 1.788, 5.344], [-4.616, 4.446, 5.347], [-6.153, 1.788, 5.349], [-1.535, 4.444, 5.338], [-3.078, 1.788, 5.345], [-1.532, 4.444, 7.218], [-10.773, 4.444, 7.218], [-9.225, 1.796, 7.234], [-3.08, 1.796, 7.235], [-12.306, 1.776, 7.242], [-7.689, 4.457, 7.243], [-4.616, 4.456, 7.243], [-6.153, 1.801, 7.252], [-3.057, 5.343, 7.841], [-9.248, 5.343, 7.84], [-1.536, 2.678, 7.866], [-10.769, 2.678, 7.866], [-4.614, 2.683, 7.878], [-7.691, 2.684, 7.878], [-6.152, 0.031, 7.871], [-12.306, 5.318, 7.872], [-3.047, 5.354, 9.7], [-9.256, 5.354, 9.699], [-1.539, 2.68, 9.764], [-10.765, 2.68, 9.764], [-6.152, 0.064, 9.774], [-12.306, 5.288, 9.772], [-7.677, 2.715, 9.808], [-4.628, 2.715, 9.81], [-7.711, 4.531, 10.333], [-4.593, 4.531, 10.334], [-12.305, 1.79, 10.333], [-3.051, 1.77, 10.374], [-9.253, 1.77, 10.374], [-10.71, 4.44, 10.511], [-1.594, 4.44, 10.512], [-6.153, 1.815, 10.49], [-8.137, 2.544, 12.284], [-4.162, 2.545, 12.285], [-12.304, 0.33, 12.283], [-4.191, 4.97, 12.574], [-8.109, 4.968, 12.574], [-12.304, 2.902, 12.848], [-10.426, 4.392, 12.987], [-1.875, 4.392, 12.988], [-6.149, 1.743, 13.434], [-6.149, 4.206, 13.744], [-10.074, 2.092, 13.723], [-2.227, 2.092, 13.723], [-12.303, 0.995, 14.418], [-8.201, 0.828, 14.507], [-4.099, 0.828, 14.508], [-8.442, 3.512, 14.931], [-3.857, 3.512, 14.932], [-12.302, 3.619, 15.128], [-10.305, 4.763, 15.819], [-1.992, 4.763, 15.819], [-6.148, 4.876, 15.95], [-10.287, 1.815, 16.107], [-2.011, 1.815, 16.107], [-6.15, 2.069, 15.866], [-12.302, 0.138, 17.173], [-4.068, 0.101, 17.062], [-8.228, 0.101, 17.061], [-12.302, 2.52, 17.364], [-4.105, 2.569, 17.226], [-8.193, 2.57, 17.226], [-10.237, 3.715, 18.08], [-2.06, 3.715, 18.08], [-6.149, 3.728, 18.049], [-10.25, 1.051, 18.704], [-2.046, 1.051, 18.704], [-6.148, 1.068, 18.594], [-12.302, 5.245, 19.568], [-4.097, 5.273, 19.531], [-8.198, 5.273, 19.53], [-12.301, 2.843, 19.76], [-4.106, 2.814, 19.698], [-8.19, 2.814, 19.698], [-10.245, 4.533, 20.714], [-2.051, 4.533, 20.714], [-6.148, 4.573, 20.632], [-10.226, 2.134, 20.88], [-2.07, 2.134, 20.878], [-6.148, 2.126, 20.811], [-12.301, 1.006, 21.726], [-4.096, 0.958, 21.744], [-8.2, 0.958, 21.744]]}}], "notes_on_the_results": {"notes": ["the chemical potentials given are in the middle of the range that the two crystals allow; the search could add or remove atoms at those, as if from a reservoir, and the interface energy includes what that gained; had the two crystals been their only source, with pure elements left over, the same cells would give about 2.0 J/m², or less if those elements reacted in turn"]}, "run_times": ["structure search with the learned potential PET-MAD, 2 runs (191 to 221 atoms): 1,230 to 1,239 s each on 16 vCPUs (AMD EPYC).", "r²SCAN relaxation in our DFT code, 2 runs (191 to 221 atoms): 349 to 731 s each on 16 vCPUs (Intel Xeon).", "r²SCAN single point in our DFT code (191 atoms): 718 s on 16 vCPUs (AMD EPYC).", "r²SCAN single point in our DFT code (221 atoms): 171 s on 16 vCPUs (AMD EPYC)."]}